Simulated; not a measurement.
{"formula": "VCo5Ga2", "space_group": "I4/mmm", "property": "optical response and colour of a metal", "method": {"name": "r²SCAN", "program": "dft", "known_error": "In our tests on 21 metals, its reflectance near 633 nm missed the measured one by 4 percentage points in the median, but by 19 to 28 in copper, TiN and AuAl₂, and in an earlier test by 38 in VN."}, "notes": ["The spectrum is that of independent particles, without local fields or spin–orbit coupling. The free electrons' damping isn't calculated, but taken as 0.1 eV. The transitions between bands are smeared by 0.1 eV, and their lifetimes, which would smooth peaks and dips, are left out.", "A reflectance is a flat surface's at normal incidence, and the colour is that of its mirror reflection in daylight. They and ε are means over polarisations. The film is free-standing and has that mean ε, and the sunlight is AM1.5G. The sphere is far smaller than the wavelength, and a value for a range is a mean over photon energy. The dip is the lowest clear local minimum from 390 to 750 nm, and its place is only rough.", "These are the figures of the magnetic order that is given, and can change much with that order. The plasma energy and colour can be far off if the moments are false.", "The lowest plasmon is taken as the first energy at which ε₁ rises through zero with an ε₂ under 2, or under 5 if that zero is sharp. The strongest peak of energy loss can lie far higher. Over 8 eV ε₁ often grazes zero, so the plasmon can be many eV wide, and another zero could have counted. Its energy hasn't been tested against measurement.", "The remaining notes are on the crystal's structure and ground state.", "r²SCAN puts the magnetic metals Cr, Fe and Co too low in energy beside many of their compounds, so one that has been made can seem unstable, most of all where that element is among its competing phases.", "r²SCAN can give a metal moments that are too large, or that the real one lacks, and can choose the wrong order."], "caution": "The crystal's structure or ground state is in some doubt; see the notes after the results.", "structure": {"cell": {"a": 4.059, "c": 11.315}, "sites": [["V", "2a", 0, 0, 0], ["Co", "2b", 0, 0, 0.5], ["Co", "8g", 0, 0.5, 0.1196], ["Ga", "4e", 0, 0, 0.2516]], "relaxed_in": "r²SCAN", "starting_structure": "a calculated one from the Alexandria database"}, "values": {"unscreened_plasma_energy_of_free_electrons_eV": 3.38, "least_unscreened_plasma_energy_over_polarisations_eV": 2.44, "polarisation_of_plasmon_and_onset": "across c", "lowest_plasmon_eV": 16.45, "interband_onset_eV": null, "reflectance_percent": {"450 nm": 62, "550 nm": 56, "633 nm": 57, "650 nm": 57}, "permittivity_at_633_nm": {"ε1": 5.3, "ε2": 29}, "dip_in_reflectance": {"wavelength_nm": 560, "reflectance_percent": 56}, "interband_ε2": {"0.5 eV": 38, "0.75 eV": 31, "1 eV": 32, "1.25 eV": 36, "1.5 eV": 37, "2 eV": 28, "3 eV": 18, "5 eV": 7.3}, "colour_CIELAB": {"L*": 80, "a*": 0, "b*": -5, "C*": 5}, "sunlight_absorbed_by_an_opaque_piece_percent": 41, "daylight_through_a_10_nm_film_percent": 15, "width_of_hyperbolic_range_eV": 0.0, "absorption_of_a_small_sphere_in_water_um2_per_um3": {"400 to 700 nm": 10, "700 to 1350 nm": 3.4}, "mean_interband_ε2_from_800_to_2500_nm": 34}, "ground_state": {"method": "r²SCAN", "program": "dft", "energy_above_hull_meV_per_atom": 76, "magnetic_order": "ferromagnetic"}, "notes_on_the_results": {"notes": ["The free electrons' plasma energy is 3.38 eV (3.8 across c and 2.4 along c). The plasmon is given for light polarised across c, where the crystal conducts best. That polarisation's ε₁ first rises through zero at 0.69 eV, but with an ε₂ of 35 that is too damped to count as a plasmon. The lowest zero that is sharp, or has little loss, is the plasmon at 16.45 eV.", "Up to 8 eV, the mean ε₂ of the transitions between bands has local peaks of 38 at 1.4 eV, 33 at 2.4 eV and 9.7 at 6.5 eV. For light polarised across c, the ε₂ of the transitions between bands is already over 1 at 0.3 eV, the lowest energy that is looked at, so no onset is given. A clear window, in which it stays under 1 just above the plasmon, is looked for only where the plasmon lies under 5 eV.", "The absorption of a small sphere of it in water has no strong, clear peak between 0.5 and 5 eV, but rises to 63 μm² per μm³ by 5 eV. The sphere's plasmon needs ε₁ near −3.5 and a small ε₂.", "From 5.01 eV to 5.96 eV, ε₁ is negative for one polarisation and positive for another, and that is the widest of several such stretches. But to count as hyperbolic it has to be larger in size than ε₂ in both, and no such range is 0.05 eV wide. Within that stretch it comes nearest at 5.68 eV, where ε is 1.1 + 8.8i across c and −1.1 + 6.8i along c.", "The remaining notes are on the crystal's structure and ground state.", "The crystal's relaxation moved far from the starting structure."]}, "run_times": {"this_property": ["r²SCAN single point with independent-particle optics (8 atoms, 864 k-points, 128 bands, k·p interpolation between the k-points, spin-polarised): 4.1 min on 4 vCPUs (AMD EPYC)."]}}